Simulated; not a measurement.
{"formula": "Na4USe5", "space_group": "I4/m", "property": "Bader charges", "method": {"name": "r²SCAN+rVV10, with Bader's analysis of the density", "program": "our DFT code", "known_error": "In our tests on over 100 crystals, our DFT code's and VASP's mean charges of an element differed by 0.01 e in the median, and by about 0.3 e at most, in perchlorates, where our DFT code's match a calculation with all the electrons."}, "notes": ["A Bader charge is not an oxidation state: in a salt it's usually smaller, and in an alloy it also counts how the atoms share the space.", "Our own script averages the atoms' charges, and gives any maximum of the density on a bond between two like atoms of a non-metal or metalloid to those atoms.", "The values leave out spin–orbit coupling.", "The remaining notes are on the crystal's structure and ground state.", "With spin–orbit coupling a gap in r²SCAN+rVV10 is usually too narrow, so it needn't be nearer the real one than the gap without."], "caution": "The crystal's structure or ground state is in some doubt; see the notes after the results.", "values": {"mean_charges_e": {"Na": 0.85, "U": 2.01, "Se": -1.08}, "mean_basin_volumes_Å3": {"Na": 9.3, "U": 19.1, "Se": 38.0}}, "structure": {"cell": {"a": 9.263, "c": 5.737}, "sites": [["Na", "8h", 0.197, 0.4037, 0], ["U", "2a", 0, 0, 0], ["Se", "2b", 0, 0, 0.5], ["Se", "8h", 0.0877, 0.7276, 0]], "relaxed_in": "r²SCAN+rVV10", "starting_structure": "a calculated one from the Open Quantum Materials Database"}, "ground_state": {"method": "r²SCAN+rVV10", "program": "our DFT code", "energy_above_hull_meV_per_atom": 52, "magnetic_order": "none"}, "notes_on_the_results": {"notes": ["The remaining notes are on the crystal's structure and ground state.", "At its size, the gap in r²SCAN+rVV10 is typically 20 to 40% too narrow, by our tests, and can be under half the real one."]}, "run_times": {"this_property": ["Our DFT code, r²SCAN+rVV10 single point with Bader charges (10 atoms, 160 k-points): 39 s on 4 vCPUs (Intel Xeon)."]}}